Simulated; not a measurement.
{"formula": "Sn2OF2", "space_group": "C2/m", "property": "phonon spectrum", "method": {"name": "harmonic phonons by finite displacements in r²SCAN+rVV10", "program": "The DFT code for the forces and phonopy 4.13 for the interpolation, with our own scripts for the force constants and sums", "known_error": "In our tests of r²SCAN on insulators without moments, the highest optical frequency at Γ, without any longitudinal shift, was typically 1.3% from the measured one (91 crystals) and the entropy at 298 K 1.2% (62), with nine in ten within about 6 and 4%, but one soft polar mode was 30% too low."}, "notes": ["The force constants are from frozen waves at 9 distinct wavevectors, on a superlattice that is at least 12 Å across. One further wave was calculated apart, and the interpolation doesn't use it.", "The LO–TO splitting is from Born charges and ε∞ found by perturbation theory with r²SCAN.", "The sums over the modes are given whether or not the crystal survives to each temperature, and leave out anharmonicity and thermal expansion.", "An instability between the calculated wavevectors could be missed, as could a weak one to a uniform strain.", "The Debye temperature is that of a Debye spectrum with the same mean frequency, and can lie far from the usual one, which rests on the sound waves.", "A negative frequency is an imaginary one.", "Wavevectors q are in the reciprocal axes of the conventional cell.", "The values leave out spin–orbit coupling.", "The remaining notes are on the crystal's structure and ground state.", "The gap in r²SCAN+rVV10 is typically 20 to 30% too narrow, by our tests."], "caution": "Some of these results are doubtful; see the notes after them.", "structure": {"cell": {"a": 9.216, "b": 7.872, "c": 5.013, "beta": 97.35}, "sites": [["Sn", "4g", 0, 0.2083, 0], ["Sn", "4i", 0.288, 0, 0.4861], ["O", "4i", 0.1071, 0, 0.1987], ["F", "8j", 0.1768, 0.1816, 0.7046]], "relaxed_in": "r²SCAN+rVV10", "starting_structure": "a measured one from the Crystallography Open Database"}, "values": {"has_imaginary_modes": false, "highest_frequency_cm-1": 675, "optical_frequencies_at_gamma_cm-1": [44, 68, 81, 90, 96, 100, 116, 118, 118, 127, 137, 143, 160, 180, 195, 208, 237, 262, 274, 306, 317, 329, 352, 431, 497, 529, 638], "frequencies_at_zone_boundary_cm-1": {"q = (1, 0, 0)": [22, 45, 52, 61, 77, 83, 89, 92, 108, 111, 118, 130, 134, 138, 141, 183, 191, 197, 211, 231, 255, 268, 280, 298, 360, 405, 428, 505, 544, 674], "q = (1, 0, 1/2)": [24, 33, 48, 60, 62, 76, 86, 114, 116, 118, 124, 124, 137, 138, 138, 142, 179, 203, 210, 234, 239, 291, 301, 319, 341, 367, 433, 506, 543, 641], "q = (1/2, 1/2, 1/2)": [34, 42, 58, 68, 76, 88, 101, 108, 110, 115, 120, 131, 136, 139, 153, 170, 187, 189, 204, 225, 234, 286, 291, 313, 341, 397, 433, 502, 542, 653], "q = (1/2, 1/2, 0)": [37, 44, 47, 50, 67, 79, 92, 99, 110, 111, 118, 128, 135, 136, 156, 171, 192, 200, 201, 230, 266, 276, 290, 325, 350, 361, 430, 508, 600, 641], "q = (0, 0, 1/2)": [44, 45, 71, 71, 75, 96, 106, 107, 111, 111, 114, 117, 129, 144, 167, 177, 177, 193, 215, 224, 233, 261, 292, 314, 356, 399, 428, 492, 564, 660]}, "dispersion_cm-1": {"(ζ, 0, 0)": {"ζ = 0": [0, 0, 0, 44, 68, 81, 90, 100, 114, 116, 119, 127, 132, 137, 143, 175, 180, 208, 210, 237, 263, 274, 306, 317, 352, 352, 431, 497, 623, 638], "ζ = 1/2*": [30, 36, 54, 54, 74, 82, 87, 94, 104, 111, 124, 129, 130, 138, 143, 180, 184, 204, 211, 233, 266, 277, 277, 318, 345, 382, 426, 503, 588, 658], "ζ = 1": [22, 45, 52, 61, 77, 83, 89, 92, 108, 111, 118, 130, 134, 138, 141, 183, 191, 197, 211, 231, 255, 268, 280, 298, 360, 405, 428, 505, 544, 674]}, "(0, ζ, 0)": {"ζ = 0": [0, 0, 0, 44, 68, 81, 90, 95, 100, 118, 119, 127, 134, 143, 160, 178, 180, 195, 208, 237, 262, 274, 306, 329, 344, 352, 431, 529, 577, 638], "ζ = 1/2*": [-11, 32, 46, 48, 72, 75, 88, 101, 102, 111, 122, 129, 131, 144, 152, 180, 188, 200, 201, 231, 266, 277, 283, 313, 350, 377, 433, 536, 550, 656], "ζ = 1": [22, 45, 52, 61, 77, 83, 89, 92, 108, 111, 118, 130, 134, 138, 141, 183, 191, 197, 211, 231, 255, 268, 280, 298, 360, 405, 428, 505, 544, 674]}, "(0, 0, ζ)": {"ζ = 0": [0, 0, 0, 44, 68, 81, 90, 99, 100, 116, 119, 127, 137, 143, 158, 167, 180, 195, 208, 237, 267, 274, 306, 317, 352, 371, 431, 497, 593, 638], "ζ = 1/4": [29, 31, 49, 66, 78, 84, 85, 99, 104, 113, 123, 123, 136, 142, 162, 178, 178, 195, 205, 232, 247, 277, 288, 328, 343, 389, 429, 495, 576, 651], "ζ = 1/2": [44, 45, 71, 71, 75, 96, 106, 107, 111, 111, 114, 117, 129, 144, 167, 177, 177, 193, 215, 224, 233, 261, 292, 314, 356, 399, 428, 492, 564, 660]}}, "density_of_states": {"bin_width_cm-1": 40, "percent_of_modes": [5, 13, 17, 16, 9, 8, 4, 6, 5, 3, 4, 0, 3, 2, 1, 0, 3]}, "mean_frequency_cm-1": 214, "mean_frequency_by_element_cm-1": {"Sn": 127, "O": 410, "F": 204}, "debye_temperature_of_the_mean_frequency_K": 411, "widest_gap_cm-1": 42, "branch_groups": [{"branches": 27, "range_cm-1": [0, 450], "kinetic_energy_percent": {"F": 44, "Sn": 44, "O": 12}}, {"branches": 3, "range_cm-1": [492, 675], "kinetic_energy_percent": {"O": 90}}], "zero_point_energy_meV_per_atom": 39.9, "vibrational_free_energy_meV_per_atom": {"50 K": 39, "100 K": 34, "200 K": 15, "298 K": -14, "600 K": -144, "1000 K": -375}, "vibrational_entropy_J_per_K_mol_atoms": {"50 K": 4.8, "100 K": 12.3, "200 K": 24.2, "298 K": 32.6, "600 K": 49.0, "1000 K": 61.4}, "isochoric_heat_capacity_J_per_K_mol_atoms": {"50 K": 7.6, "100 K": 14.1, "200 K": 19.9, "298 K": 22.2, "600 K": 24.1, "1000 K": 24.6}, "isochoric_specific_heat_at_298_K_J_per_g_K": 0.38, "mean_on_site_force_constant_N_per_m": {"Sn": 173, "O": 189, "F": 59}, "rms_displacement_along_one_axis_at_298_K_Å": null, "rms_displacement_along_one_axis_at_0_K_Å": null, "rms_displacement_by_axis_at_298_K_Å": null}, "ground_state": {"method": "r²SCAN+rVV10", "program": "dft", "energy_above_hull_meV_per_atom": 15, "magnetic_order": "none"}, "notes_on_the_results": {"notes": ["No mode is imaginary at the wavevectors that were calculated. Between them the interpolation dips to 15i cm⁻¹ in a few modes, which is probably its own error. Calculated directly at q = (0, 2/5, 0), where it gave 15i, the lowest mode is 20 cm⁻¹. At its other dips, calculated directly, the lowest mode is 21 cm⁻¹ at q = (1/6, 1/6, −1/6).", "The optical frequencies at Γ are without the shift of the longitudinal modes, which takes none above the highest.", "The zone's boundary is listed only where a wave doubles the cell. The softest mode there has 78% of its kinetic energy on Sn and 22% on F.", "The displacements are unsettled and may be far off, and the sums at 50 to 200 K are less sure than the rest, since they rest on the longest waves, which the interpolation makes too soft.", "The dispersion's lines are in the reciprocal axes of the conventional cell, and run from Γ up to the wave that doubles the primitive cell. A point with * is interpolated, which is least sure for the lowest branches, and can make a real mode imaginary. At ζ = 0 the longitudinal modes have their shift for that direction. Here the interpolation may well make the lowest modes too soft.", "The remaining notes are on the crystal's structure and ground state.", "Learned potentials relaxed some other structures of this formula and put them higher, and DFT didn't calculate them, so one may still be lower."]}, "run_times": {"this_property": ["r²SCAN+rVV10 single point, 2 runs (10 atoms): 10 s (90 k-points) and 13 s (128 k-points) on 4 vCPUs (AMD EPYC).", "r²SCAN+rVV10 single point, 118 runs: from 6 s (10 atoms, 128 k-points) to 47 s (40 atoms, 32 k-points) on 16 vCPUs (AMD EPYC), summing to 33 min.", "r²SCAN DFPT permittivity and Born charges with their ground state (10 atoms, 90 k-points, further k-points of its own for the field's response): 19 s on 16 vCPUs (AMD EPYC).", "phonopy, phonon spectrum and thermal properties from given force constants (10 atoms): 5 s on 4 vCPUs (AMD EPYC).", "r²SCAN+rVV10 single point (10 atoms, 108 k-points): 36 s on 4 vCPUs (AMD EPYC).", "r²SCAN+rVV10 single point, 15 runs (60 atoms, 18 k-points): 26 to 62 s each on 16 vCPUs (AMD EPYC), summing to 11 min.", "phonopy, phonon density of states from given force constants (10 atoms): 3 s on 4 vCPUs (AMD EPYC).", "phonopy, phonon dispersion from given force constants (10 atoms): 2 s on 4 vCPUs (AMD EPYC).", "Together these used 12 vCPU-hours."]}}